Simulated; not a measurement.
{"formula": "PbLaPaO2", "space_group": "I4mm", "property": "relaxed structure and formation energy", "method": {"name": "r²SCAN", "program": "dft", "known_error": "On compounds of Pa to Cm in our tests, with or without rVV10, it missed over 50 measured formation enthalpies by 0.07 to 0.08 eV per atom and 147 volumes by 2.2% on average. Its competing phases and elements may have used any of our builds. Put on one zero, their energies agreed within 0.13 meV per atom in nine of ten, but about one magnetic run in fifty ended in another state."}, "notes": ["A learned potential took the relaxation's first steps, and DFT finished it. No distortion of lower symmetry was looked for, except any that an order of spins or orbitals brings, so the crystal may be unstable against one.", "The values with spin–orbit coupling rest on a further run, with no atom moved and the spins started along c. All the others leave it out. With Pa to Cm we haven't tested the coupling's effect on the formation energy against measurement, and it can differ much between functionals and between programs.", "The hull is built from a list of measured and predicted phases of these elements, in the same method. Most of those were relaxed by a learned potential and then loosely by DFT, which in a few left the potential's cell as it was.", "In our tests the cohesive energies of Th to Cm missed by up to 1 eV per atom.", "Without spin–orbit coupling, which lowers free atoms of Tl, Pb, Bi and Po, the cohesive energy is too high.", "The states at the Fermi level are averaged over about 0.1 eV.", "Our list of phases has no other structure of this formula, so none was compared.", "Few compounds of Pa have been made, so a missing competing phase is likelier than usual.", "A partly filled 5f shell has several states in r²SCAN, and a calculation can end in one that is up to 0.1 eV per atom above the lowest, with another gap and another ranking of the magnetic orders. In our tests, r²SCAN's volumes for metals with moments on uranium, plutonium or americium ran from 6% too small to 15% too large.", "Protactinium has no stable isotope, so this crystal is radioactive.", "DFT can miss strong correlation in the 5f bands of protactinium, so the real states at the Fermi level may be quite different.", "Without a U, r²SCAN can turn an insulating oxide or halide with moments into a metal.", "r²SCAN can give a metal moments that are too large, or that the real one lacks, and can choose the wrong order."], "caution": "Some of these results are doubtful; see the notes after them.", "structure": {"cell": {"a": 3.961, "c": 13.572}, "sites": [["Pb", "2a", 0, 0, 0], ["La", "2a", 0, 0, 0.3434], ["Pa", "2a", 0, 0, 0.6542], ["O", "4b", 0, 0.5, 0.2349]], "relaxed_in": "r²SCAN", "before_relaxation": {"source": "a guess, made by putting other elements into another crystal's structure, and relaxing or resizing it with learned potentials", "space_group": "I4mm", "cell": {"a": 3.969, "c": 13.342}, "sites": [["Pb", "2a", 0, 0, 0], ["La", "2a", 0, 0, 0.3434], ["Pa", "2a", 0, 0, 0.6505], ["O", "4b", 0, 0.5, 0.2347]]}}, "values": {"formation_energy_eV_per_atom": -2.638, "energy_above_hull_meV_per_atom": 0, "cohesive_energy_eV_per_atom": 6.4, "band_gap_eV": 0.0, "states_at_fermi_level_per_eV_per_atom": 0.72, "unenhanced_sommerfeld_coefficient_mJ_per_K2_per_mol_of_atoms": 1.69, "density_g_per_cm3": 9.5, "volume_Å3_per_atom": 21.29, "magnetic_order": "ferromagnetic", "kind_of_order_is_decided_in_this_method": true, "net_moment_μB_per_formula_unit": 0.91, "formation_energy_with_spin_orbit_eV_per_atom": -2.673, "band_gap_with_spin_orbit_eV": 0.0, "states_at_fermi_level_with_spin_orbit_per_eV_per_atom": 0.76, "dimensions_of_bonding": 3, "is_polar": true, "nearest_neighbours_Å": {"Pa–O": 2.26, "La–O": 2.47, "Pb–Pa": 3.5}, "neighbours": {"Pb": "4 Pa at 3.50 Å and 4 La at 3.52 Å", "La": "4 O at 2.47 Å, 4 Pb at 3.52 Å, 4 Pa at 3.80 Å and 4 La at 3.96 Å", "Pa": "4 O at 2.26 Å, 4 Pb at 3.50 Å and 4 La at 3.80 Å", "O": "2 Pa at 2.26 Å and 2 La at 2.47 Å"}, "shortest_distances_of_other_pairs_Å": {"Pb–Pb": 3.96, "Pa–Pa": 3.96}, "lowest_mixture_of_other_formulas": [{"formula": "LaPa9O20", "space_group": "P-1", "share_of_atoms": 0.6, "formation_energy_eV_per_atom": -3.872, "structure_is_by_analogy": true}, {"formula": "La3Pb4", "space_group": "Cmcm", "share_of_atoms": 0.249, "formation_energy_eV_per_atom": -0.752, "structure_is_by_analogy": true}, {"formula": "La4Pb3", "space_group": "I-43d", "share_of_atoms": 0.129, "formation_energy_eV_per_atom": -0.848, "structure_is_from": "the Materials Project"}, {"formula": "Pa7Pb", "space_group": "Fm-3m", "share_of_atoms": 0.023, "formation_energy_eV_per_atom": -0.069, "structure_is_from": "OQMD"}], "energy_above_that_mixture_meV_per_atom": -17}, "notes_on_the_results": {"notes": ["Through its 4 O, La shares edges with 4 Pa, and corners with 4 La (La–O–La 107°). Through its 4 O, Pa shares edges with 4 La, and corners with 4 Pa (Pa–O–Pa 122°). That count leaves out Pb.", "The formation energy is relative to fcc Pb, double hcp La, tetragonal Pa and O₂ molecules.", "The relaxed crystal is itself among the listed phases, one built by analogy with a form of PbLaCeO₂.", "The moments on protactinium are the spins alone, without the orbital moment, which opposes the spin and is usually as large or larger. The real moments on protactinium, and their order, may be quite different, and in many such metals they vanish.", "Spin–orbit coupling takes its largest spin moment from 0.64 to 0.43 μB."]}, "run_times": {"relaxation_and_ground_state": ["The learned potential PET-MAD, first guess at the structure, which DFT may not use (5 atoms): 13 s on 4 vCPUs (AMD EPYC).", "r²SCAN single point, 17 runs: from 9 s (5 atoms, 128 k-points, spin-polarised, light settings) to 50 s (5 atoms, 1,600 k-points, spin-polarised) on 4 vCPUs, summing to 6.9 min.", "r²SCAN single point, 4 runs (spin-polarised): from 15 s (10 atoms, 288 k-points, light settings) to 2.6 min (20 atoms, 400 k-points) on 16 vCPUs, summing to 3.8 min.", "r²SCAN relaxation, 2 runs (5 atoms, 400 k-points): 23 s (6 steps) and 68 s (spin-polarised, 9 steps) on 4 vCPUs.", "r²SCAN relaxation, 2 runs (20 atoms, spin-polarised): 84 s (96 k-points, 6 steps) and 7.3 min (400 k-points, 8 steps) on 16 vCPUs.", "r²SCAN single point with band energies (5 atoms, 1,600 k-points, bands at 184 k-points, spin-polarised): 14 s on 16 vCPUs (AMD EPYC).", "r²SCAN single point with density of states (5 atoms, 243 k-points, 1,944-point k-mesh for the density of states, spin-polarised): 40 s on 4 vCPUs (Intel Xeon).", "r²SCAN+SOC single point with density of states (5 atoms, 243 k-points, 1,944-point k-mesh for the density of states): 19 s on 16 vCPUs (AMD EPYC).", "Together these used 4.1 vCPU-hours."]}}